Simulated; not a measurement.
{"formula": "Mg2CdSeS2", "space_group": "Cmc2_1", "property": "self-trapping of a carrier as a small polaron", "of": {"carrier": "electron"}, "method": {"name": "r²SCAN+rVV10 supercell at one k-point, searched from several distortions in PBEsol, with the carrier's self-interaction avoided by taking its energy from an orbital of the distorted, neutral cell and its forces from a run with a twentieth of it, and corrected for the cell's size", "program": "VASP 6.6.1, with our DFT code for the permittivities, and pydefect 0.10.1 for the correction", "known_error": "In 34 cases in oxides and halides, of which only three were free holes, it agreed with measurement on whether a carrier traps itself."}, "notes": ["A starting distortion around a single atom was calculated for Cd, and for no other element.", "The remaining notes are on the crystal's structure and ground state.", "The gap in r²SCAN+rVV10 is typically 20 to 30% too narrow, by our tests."], "structure": {"cell": {"a": 12.379, "b": 7.112, "c": 6.644}, "sites": [["Mg", "8b", 0.1739, 0.1601, 0], ["Cd", "4a", 0, 0.3201, 0.4829], ["Se", "4a", 0, 0.3205, 0.8823], ["S", "8b", 0.1735, 0.1604, 0.3684]], "relaxed_in": "r²SCAN+rVV10", "starting_structure": "a calculated one from the Alexandria database"}, "values": {"trapping_energy_eV": 0.0}, "ground_state": {"method": "r²SCAN+rVV10", "program": "our DFT code", "energy_above_hull_meV_per_atom": 59, "magnetic_order": "none"}, "notes_on_the_results": {"notes": ["The supercell has 48 atoms, and its images lie 9.7 Å apart. In that cell, at one mean-value k-point, away from Γ, VASP relaxed two starting distortions with PBEsol, in which none bound the electron, and then the likeliest of them with r²SCAN+rVV10. In r²SCAN+rVV10, at that k-point, the undistorted cell's lowest empty orbital is 37% on S, 28% on Cd, 26% on Se and 9% on Mg, counting only what lies within spheres about the atoms, which would miss much of it if it is s-like.", "No self-trapped electron was found. Held on a single Cd (one with 2 S and 2 Se neighbours), it costs 0.67 eV more than a free electron at the conduction-band bottom, and is on the verge of spreading out. So the trapping energy is given as 0. A large polaron, wider than the cell, isn't ruled out."]}, "run_times": {"this_property": ["Our DFT code, r²SCAN single point, 2 runs (12 atoms): 8 s (36 k-points) and 43 s (128 k-points) on 4 vCPUs.", "Our DFT code, r²SCAN single point with band energies, 2 runs (12 atoms, 36 k-points): 18 s (bands at 4 k-points) and 36 s (bands at 63 k-points) on 4 vCPUs (Intel Xeon).", "Our DFT code, r²SCAN DFPT Γ-point phonons, permittivity and Born charges with their ground state (12 atoms, 72 k-points, further k-points of its own for the field's response): 35 s on 16 vCPUs (AMD EPYC).", "pydefect, finite-size charge corrections, 2 runs: 2 to 5 s each on 4 vCPUs."]}}